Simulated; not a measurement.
{"formula": "U2(C2O4)F6·2H2O", "space_group": "C2/c", "property": "refractive index and optical absorption", "method": {"name": "r²SCAN+U by independent particles, moved to HSE06's gap, without excitons, local fields, phonons or spin–orbit coupling", "program": "dft", "known_error": "We have no test on magnets, and in our tests on 54 other crystals with direct gaps over 1.2 eV, it missed the refractive index measured below the gap by 3% on average."}, "notes": ["Spin–orbit coupling, which is left out, splits a partly filled f shell, and may change the gap and this spectrum markedly.", "The onsets share the error of HSE06's gap. We have no test on such magnets, and in our tests on four magnetic dioxides of actinides HSE06 missed the measured gap by 0.3 eV on average.", "Coordinates of k are in the reciprocal axes of the conventional cell.", "The remaining notes are on the crystal's structure and ground state.", "The ground state's moments on uranium are the spins alone, without the orbital moments that spin–orbit coupling brings. The real moments on uranium, and their order, may be quite different, or they may vanish.", "In our tests on UO₂, CeO₂ and CeF₃, the gap in r²SCAN+U was about 1 to 3 eV too narrow (against the measured gaps in Chen and Kaltsoyannis, J. Phys. Chem. C 126, 11426, 2022; Lukens et al., Chemical Science, 2023; and Itoh et al., Journal of Luminescence, 2009).", "With spin–orbit coupling a gap in r²SCAN+U is usually too narrow, so it needn't be nearer the real one than the gap without.", "r²SCAN+U can choose the wrong magnetic order, or give one to a crystal that really has none."], "caution": "Some of these results are doubtful; see the notes after them.", "values": {"refractive_index_at_long_wavelengths": 1.65, "electronic_permittivity": 2.72, "refractive_index_at_589_nm": 1.67, "refractive_index_at_589_nm_by_polarisation": {"at 26° from c": 1.59, "along b": 1.65, "at 33° from a": 1.77}, "birefringence_at_long_wavelengths": 0.162, "birefringence_at_589_nm": 0.174, "abbe_number": 43, "onset_of_direct_absorption_at_1_per_μm_eV": 3.49, "onset_above_band_gap_eV": 0.0, "onset_of_direct_absorption_at_10_per_μm_eV": 6.3, "direct_absorption_at_589_nm_per_μm": 0, "efficiency_of_an_ideal_solar_cell_0.5_μm_thick_by_direct_absorption_percent": 0.9}, "structure": {"cell": {"a": 17.409, "b": 6.053, "c": 8.625, "beta": 96.3}, "sites": [["U", "8f", 0.173, 0.1159, 0.1285], ["H", "8f", 0.0862, 0.4492, 0.6907], ["H", "8f", 0.1343, 0.4784, 0.3448], ["C", "8f", 0.0038, 0.114, 0.5401], ["O", "8f", 0.0522, 0.2419, 0.9826], ["O", "8f", 0.0666, 0.152, 0.6233], ["O", "8f", 0.1085, 0.4217, 0.2467], ["F", "8f", 0.1557, 0.0473, 0.39], ["F", "8f", 0.2023, 0.4079, 0.9805], ["F", "8f", 0.2327, 0.205, 0.7092]], "relaxed_in": "r²SCAN+U (U = 1 eV on uranium)", "starting_structure": "a measured one from the Crystallography Open Database"}, "ground_state": {"method": "r²SCAN+U", "program": "dft", "energy_above_hull_meV_per_atom": 4, "magnetic_order": "antiferromagnetic", "kind_of_order_is_decided_in_this_method": false}, "notes_on_the_results": {"notes": ["Every transition is moved up by 1.55 eV, which makes the least direct gap 3.48 eV, as in HSE06. That is also its band gap.", "The transition across r²SCAN+U's least direct gap, at the zone-boundary point k = (1, 0, 0), is forbidden or nearly so: its Kane energy 2|p|²/m is under 0.01 eV. No transition at that point up to 3.0 eV higher has a mean Kane energy of 1 eV.", "Some polarisation reaches 1 per μm at 3.48 eV, but from 3.95 to 4.44 eV none does, and only at 4.55 eV do they all. The first polarisation lies perpendicular to the ab plane and the last at 41° from c, 49° apart. In between, the strongest absorption falls back to 0.00 per μm, at 4.26 eV.", "Up to 10 eV, the mean ε₂, smoothed, has peaks of 0.42 at 4.7 eV, 2.1 at 6.9 eV and 1.6 at 8.2 eV.", "In a magnet one shift for all transitions is crude, and those within an ion's own shell, which colour many such crystals, are missing. Local fields, which are strong in a molecule or a molecular ion, would lower the index most along its bonds, and can halve the birefringence, though they hardly changed a carbonate's. With uranium, spin–orbit coupling could lower the edge by anything from almost nothing to about 1.2 eV, depending on which states form it. If p, d or f levels of uranium form a band edge, spin–orbit coupling mixes them, which can brighten a weak or forbidden transition, though not one that parity forbids, and can shrink the spread between polarisations. r²SCAN+U misplaces the f levels of uranium, so the transitions from or to them are unreliable.", "A weaker band lies below the main absorption, and the onset at 1 per μm may be either's.", "The remaining notes are on the crystal's structure and ground state.", "The magnetic order is undecided, since the lowest states are too close to rank with confidence.", "The gap depends on the order: in r²SCAN+U and on the same k-points, another state, with a net moment of 1.0 μB per formula unit, has a gap that is 0.14 eV narrower."]}, "run_times": {"this_property": ["HSE06 single point with band energies, 2 runs (40 atoms, 16 k-points, bands at 5 k-points, spin-polarised): 12 to 13 min each on 16 vCPUs (AMD EPYC).", "PBEsol+U single point, 2 runs (40 atoms, 6 k-points, spin-polarised): 24 to 50 s each on 4 vCPUs (AMD EPYC).", "PBEsol+U search for the lowest filling of the orbitals (40 atoms, 6 k-points, spin-polarised, light settings): 2.6 min on 4 vCPUs (AMD EPYC).", "r²SCAN+U single point with independent-particle optics, 2 runs (40 atoms, 100 k-points, spin-polarised): 3.2 min (1 k-point for the optics, 102 empty bands) and 53 min (153 empty bands) on 16 vCPUs (AMD EPYC).", "Together these used 22 vCPU-hours."]}}